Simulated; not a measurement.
{"formula": "C30H30N2O16Tm2", "space_group": "P-1", "property": "refractive index and optical absorption", "method": {"name": "r²SCAN+rVV10 by independent particles, moved to HSE06's gap, without excitons, local fields, phonons or spin–orbit coupling", "program": "our DFT code", "known_error": "We have no test with 4f electrons held in the core, and in our tests on 54 other crystals with direct gaps over 1.2 eV, it missed the refractive index measured below the gap by 3% on average."}, "notes": ["The 4f electrons of Tm are held in the core, so every transition from or to them is missing, and the real crystal can absorb light below these onsets.", "Coordinates of k are in the reciprocal axes of the conventional cell.", "The remaining notes are on the crystal's structure and ground state.", "Tm is calculated as trivalent, with its 4f electrons held in the core, so their moment and levels are left out. Its PAW file is pslibrary's, regenerated with an added f projector that was set by agreement with VASP.", "Tm's empty 4f level may really lie below the conduction band, and narrow the gap.", "The gap in r²SCAN+rVV10 is usually too narrow, unless a real 4f level lies inside it."], "caution": "The crystal's structure or ground state is in some doubt; see the notes after the results.", "structure": {"cell": {"a": 8.422, "b": 10.208, "c": 10.732, "alpha": 61.9, "beta": 70.95, "gamma": 84.23}, "sites": [["N", "2i", 0.117, 0.2242, 0.2917], ["H", "2i", -0.0942, 0.0854, 0.452], ["H", "2i", -0.0453, 0.2328, 0.4827], ["H", "2i", 0.0341, 0.333, 0.8871], ["H", "2i", 0.137, 0.729, 0.6566], ["H", "2i", 0.1437, 0.1713, 0.7339], ["H", "2i", 0.0545, 0.1497, 0.1612], ["H", "2i", 0.0774, 0.4214, 0.609], ["H", "2i", 0.254, 0.6202, 0.9832], ["H", "2i", 0.1592, 0.0208, 0.2849], ["H", "2i", 0.2376, 0.4282, 0.6524], ["H", "2i", 0.3035, 0.9829, 0.8887], ["H", "2i", 0.2734, 0.1788, 0.1215], ["H", "2i", 0.3448, 0.3426, 0.1716], ["H", "2i", 0.4777, 0.7419, 0.7012], ["H", "2i", 0.5221, 0.956, 0.741], ["Tm", "2i", 0.3654, 0.5657, 0.3328], ["C", "2i", -0.0495, 0.2016, 0.3998], ["C", "2i", 0.0169, 0.4066, 0.9362], ["C", "2i", 0.0813, 0.096, 0.8503], ["C", "2i", 0.0898, 0.8937, 0.0855], ["C", "2i", 0.1426, 0.5687, 0.9903], ["C", "2i", 0.1593, 0.4742, 0.9267], ["C", "2i", 0.1705, 0.9908, 0.9358], ["C", "2i", 0.185, 0.7744, 0.1732], ["C", "2i", 0.1531, 0.1385, 0.2104], ["C", "2i", 0.2277, 0.3268, 0.2621], ["C", "2i", 0.3292, 0.4435, 0.8501], ["C", "2i", 0.4569, 0.7523, 0.4527], ["C", "2i", 0.4897, 0.8553, 0.6135], ["C", "2i", 0.479, 0.8806, 0.477], ["C", "2i", 0.5119, 0.9741, 0.6361], ["O", "2i", 0.1121, 0.6872, 0.3106], ["O", "2i", 0.1868, 0.4749, 0.5721], ["O", "2i", 0.203, 0.4022, 0.3296], ["O", "2i", 0.3355, 0.758, 0.1109], ["O", "2i", 0.3435, 0.3662, 0.7826], ["O", "2i", 0.3925, 0.7742, 0.3546], ["O", "2i", 0.4581, 0.496, 0.8504], ["O", "2i", 0.5022, 0.6267, 0.5319]], "relaxed_in": "r²SCAN+rVV10", "starting_structure": "a measured one from the Crystallography Open Database"}, "values": {"refractive_index_at_long_wavelengths": 1.72, "electronic_permittivity": 2.96, "refractive_index_at_589_nm": 1.76, "refractive_index_at_589_nm_by_polarisation": {"at 48° from c": 1.72, "at 7° from a": 1.77, "at 16° from b": 1.79}, "birefringence_at_long_wavelengths": 0.057, "birefringence_at_589_nm": 0.065, "abbe_number": 24, "onset_of_direct_absorption_at_1_per_μm_eV": 4.42, "onset_above_band_gap_eV": 0.01, "onset_of_direct_absorption_at_10_per_μm_eV": 4.76, "direct_absorption_at_589_nm_per_μm": 0, "efficiency_of_an_ideal_solar_cell_0.5_μm_thick_by_direct_absorption_percent": 0.0}, "ground_state": {"method": "r²SCAN+rVV10", "program": "our DFT code", "energy_above_hull_meV_per_atom": 147, "magnetic_order_without_4f_moments": "none"}, "notes_on_the_results": {"notes": ["Every transition is moved up by 0.92 eV, which makes the least direct gap 4.41 eV, as in HSE06. That is also its band gap.", "The transition across r²SCAN+rVV10's least direct gap, at the zone-boundary point k = (0.5, −0.5, 0), is weak: its Kane energy 2|p|²/m is 0.08 eV, as a mean over polarisations. The first transition at that point whose mean Kane energy is 1 eV or more lies 0.53 eV higher.", "Some polarisation reaches 1 per μm at 4.41 eV, and at 4.68 eV all of them do, a spread of 0.27 eV. The first polarisation lies at 33° from c and the last at 12° from c, 41° apart.", "Up to 11 eV, the mean ε₂, smoothed by 0.1 eV, has peaks of 4.4 at 5.0 eV, 3.1 at 6.4 eV and 0.99 at 7.5 eV.", "The onsets share the error of HSE06's gap. In our tests on crystals other than halides to which it gave 4 to 6 eV, HSE06 missed 14 measured band gaps by 0.4 eV on average, nearly always too narrow, and 28 edges of absorption by as much, either way.", "The remaining notes are on the crystal's structure and ground state.", "The crystal's relaxation moved far from the starting structure.", "Its volume ends 9% smaller than in the measured structure from which it began."]}, "run_times": {"this_property": ["Our DFT code, HSE06 single point with band energies (80 atoms, 8 k-points, bands at 4 k-points): 4.9 min on 32 vCPUs (AMD EPYC).", "Our DFT code, r²SCAN+rVV10 single point with independent-particle optics (80 atoms, 36 k-points, 338 bands, k·p interpolation between the k-points): 1.9 min on 16 vCPUs (AMD EPYC).", "Our DFT code, r²SCAN+rVV10 single point with independent-particle optics (80 atoms, 36 k-points, 1 k-point for the optics, 121 empty bands): 69 s on 16 vCPUs (AMD EPYC).", "Together these used 3.4 vCPU-hours."]}}